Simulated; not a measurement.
{"formula": "C18H14N2O4S", "space_group": "P-1", "property": "electric field gradients and quadrupole couplings", "method": {"name": "r²SCAN+rVV10", "program": "dft", "known_error": "In our tests on 74 crystals, 83 quadrupole couplings of various elements lay typically 10% from the measured ones, and within 25% four times in five, though small ones can be far off."}, "notes": ["The gradients are for atoms at rest. Vzz is the tensor's principal value of largest size. A coupling is the size of eQVzz/h, for the isotope's tabulated quadrupole moment Q (Stone, IAEA, INDC(NDS)-0833, 2021). A site's number counts its element's sites in the structure's order.", "Our tests had no ²H, and no ¹⁴N in a molecule. Where water or a CH₃, NH₃ or NH₄ group turns, a measured coupling is an average, and can be far smaller.", "The remaining notes are on the crystal's structure and ground state.", "In a crystal of molecules, the gap in r²SCAN+rVV10 was typically 35 to 45% narrower than by G₀W₀ in our tests."], "caution": "Some of these results are doubtful; see the notes after them.", "structure": {"cell": {"a": 6.557, "b": 7.599, "c": 16.491, "alpha": 88.02, "beta": 76.99, "gamma": 72.68}, "sites": [["C", "2i", 0.0083, 0.0644, 0.1979], ["C", "2i", 0.0047, 0.9358, 0.3341], ["C", "2i", 0.0866, 0.0239, 0.7353], ["C", "2i", 0.1017, 0.1489, 0.5921], ["C", "2i", 0.1054, 0.8824, 0.8717], ["C", "2i", 0.2001, 0.1069, 0.1998], ["C", "2i", 0.1945, 0.9818, 0.3362], ["C", "2i", 0.2482, 0.5578, 0.0927], ["C", "2i", 0.2724, 0.6159, 0.6397], ["C", "2i", 0.2922, 0.066, 0.2689], ["C", "2i", 0.2964, 0.4099, 0.4147], ["C", "2i", 0.3513, 0.6932, 0.5667], ["C", "2i", 0.3593, 0.495, 0.3419], ["C", "2i", 0.4064, 0.7808, 0.0389], ["C", "2i", 0.3753, 0.5139, 0.1514], ["C", "2i", 0.419, 0.5208, 0.6873], ["C", "2i", 0.4805, 0.385, 0.8452], ["C", "2i", 0.4621, 0.2507, 0.9041], ["H", "2i", 0.1074, 0.7558, 0.9751], ["H", "2i", 0.0983, 0.6329, 0.6599], ["H", "2i", 0.1266, 0.4148, 0.4389], ["H", "2i", 0.1333, 0.4824, 0.089], ["H", "2i", 0.2335, 0.0592, 0.7372], ["H", "2i", 0.2777, 0.1703, 0.1468], ["H", "2i", 0.2623, 0.9527, 0.3911], ["H", "2i", 0.241, 0.7662, 0.5282], ["H", "2i", 0.237, 0.5726, 0.3094], ["H", "2i", 0.3497, 0.2319, 0.5417], ["H", "2i", 0.4128, 0.8841, -0.0078], ["H", "2i", 0.353, 0.168, 0.9037], ["H", "2i", 0.3631, 0.4021, 0.1926], ["H", "2i", 0.4409, 0.0997, 0.2696], ["O", "2i", 0.0063, 0.7993, 0.9328], ["O", "2i", -0.0211, 0.8101, 0.4686], ["O", "2i", 0.2802, 0.9113, 0.8705], ["O", "2i", 0.2878, 0.1755, 0.5977], ["N", "2i", 0.2605, 0.6901, 0.0378], ["N", "2i", 0.437, 0.317, 0.4597], ["S", "2i", 0.3055, 0.4184, 0.776]], "relaxed_in": "r²SCAN+rVV10", "starting_structure": "a measured one from the Crystallography Open Database"}, "values": {"sites": {"C1": {"Vzz_1e21_V_per_m2": 2.26, "asymmetry": 0.58}, "C2": {"Vzz_1e21_V_per_m2": 2.28, "asymmetry": 0.55}, "C3": {"Vzz_1e21_V_per_m2": 3.76, "asymmetry": 0.09}, "C4": {"Vzz_1e21_V_per_m2": 3.53, "asymmetry": 0.74}, "C5": {"Vzz_1e21_V_per_m2": 3.63, "asymmetry": 0.75}, "C6": {"Vzz_1e21_V_per_m2": 3.61, "asymmetry": 0.08}, "C7": {"Vzz_1e21_V_per_m2": 3.83, "asymmetry": 0.09}, "C8": {"Vzz_1e21_V_per_m2": 3.03, "asymmetry": 0.67}, "C9": {"Vzz_1e21_V_per_m2": 2.39, "asymmetry": 0.27}, "C10": {"Vzz_1e21_V_per_m2": 3.07, "asymmetry": 0.03}, "C11": {"Vzz_1e21_V_per_m2": 3.21, "asymmetry": 0.66}, "C12": {"Vzz_1e21_V_per_m2": 3.35, "asymmetry": 0.76}, "C13": {"Vzz_1e21_V_per_m2": 2.3, "asymmetry": 0.28}, "C14": {"Vzz_1e21_V_per_m2": 3.19, "asymmetry": 0.72}, "C15": {"Vzz_1e21_V_per_m2": 2.41, "asymmetry": 0.27}, "C16": {"Vzz_1e21_V_per_m2": -2.99, "asymmetry": 0.52}, "C17": {"Vzz_1e21_V_per_m2": -3.03, "asymmetry": 0.55}, "C18": {"Vzz_1e21_V_per_m2": 2.69, "asymmetry": 0.3}, "H1": {"Vzz_1e21_V_per_m2": 1.46, "asymmetry": 0.23, "isotope": "2H", "quadrupole_coupling_size_MHz": 0.101, "highest_NQR_line_MHz": 0.081}, "H2": {"Vzz_1e21_V_per_m2": 2.86, "asymmetry": 0.07, "isotope": "2H", "quadrupole_coupling_size_MHz": 0.198, "highest_NQR_line_MHz": 0.152}, "H3": {"Vzz_1e21_V_per_m2": 2.79, "asymmetry": 0.07, "isotope": "2H", "quadrupole_coupling_size_MHz": 0.193, "highest_NQR_line_MHz": 0.148}, "H4": {"Vzz_1e21_V_per_m2": 2.73, "asymmetry": 0.08, "isotope": "2H", "quadrupole_coupling_size_MHz": 0.189, "highest_NQR_line_MHz": 0.145}, "H5": {"Vzz_1e21_V_per_m2": 2.86, "asymmetry": 0.02, "isotope": "2H", "quadrupole_coupling_size_MHz": 0.198, "highest_NQR_line_MHz": 0.149}, "H6": {"Vzz_1e21_V_per_m2": 2.88, "asymmetry": 0.03, "isotope": "2H", "quadrupole_coupling_size_MHz": 0.199, "highest_NQR_line_MHz": 0.151}, "H7": {"Vzz_1e21_V_per_m2": 2.86, "asymmetry": 0.04, "isotope": "2H", "quadrupole_coupling_size_MHz": 0.198, "highest_NQR_line_MHz": 0.15}, "H8": {"Vzz_1e21_V_per_m2": 2.61, "asymmetry": 0.08, "isotope": "2H", "quadrupole_coupling_size_MHz": 0.18, "highest_NQR_line_MHz": 0.139}, "H9": {"Vzz_1e21_V_per_m2": 2.89, "asymmetry": 0.07, "isotope": "2H", "quadrupole_coupling_size_MHz": 0.2, "highest_NQR_line_MHz": 0.153}, "H10": {"Vzz_1e21_V_per_m2": 1.33, "asymmetry": 0.25, "isotope": "2H", "quadrupole_coupling_size_MHz": 0.092, "highest_NQR_line_MHz": 0.075}, "H11": {"Vzz_1e21_V_per_m2": 2.78, "asymmetry": 0.06, "isotope": "2H", "quadrupole_coupling_size_MHz": 0.192, "highest_NQR_line_MHz": 0.147}, "H12": {"Vzz_1e21_V_per_m2": 2.73, "asymmetry": 0.09, "isotope": "2H", "quadrupole_coupling_size_MHz": 0.188, "highest_NQR_line_MHz": 0.145}, "H13": {"Vzz_1e21_V_per_m2": 2.9, "asymmetry": 0.08, "isotope": "2H", "quadrupole_coupling_size_MHz": 0.201, "highest_NQR_line_MHz": 0.154}, "H14": {"Vzz_1e21_V_per_m2": 2.89, "asymmetry": 0.05, "isotope": "2H", "quadrupole_coupling_size_MHz": 0.2, "highest_NQR_line_MHz": 0.152}, "O1": {"Vzz_1e21_V_per_m2": 11.9, "asymmetry": 0.13, "isotope": "17O", "quadrupole_coupling_size_MHz": 7.37, "highest_NQR_line_MHz": 2.2}, "O2": {"Vzz_1e21_V_per_m2": -14.7, "asymmetry": 0.12, "isotope": "17O", "quadrupole_coupling_size_MHz": 9.12, "highest_NQR_line_MHz": 2.73}, "O3": {"Vzz_1e21_V_per_m2": -14.8, "asymmetry": 0.12, "isotope": "17O", "quadrupole_coupling_size_MHz": 9.18, "highest_NQR_line_MHz": 2.75}, "O4": {"Vzz_1e21_V_per_m2": 11.7, "asymmetry": 0.06, "isotope": "17O", "quadrupole_coupling_size_MHz": 7.24, "highest_NQR_line_MHz": 2.17}, "N1": {"Vzz_1e21_V_per_m2": -7.61, "asymmetry": 0.16, "Vzz_axis": "at 59° to its shortest bond (to C)", "isotope": "14N", "quadrupole_coupling_size_MHz": 3.76, "highest_NQR_line_MHz": 2.97}, "N2": {"Vzz_1e21_V_per_m2": -7.59, "asymmetry": 0.17, "Vzz_axis": "at 59° to its shortest bond (to C)", "isotope": "14N", "quadrupole_coupling_size_MHz": 3.75, "highest_NQR_line_MHz": 2.97}, "S": {"Vzz_1e21_V_per_m2": -20.9, "asymmetry": 0.92, "isotope": "33S", "quadrupole_coupling_size_MHz": 35.2, "highest_NQR_line_MHz": 19.9}}}, "ground_state": {"method": "r²SCAN+rVV10", "program": "dft", "energy_above_hull_meV_per_atom": 212, "magnetic_order": "none"}, "notes_on_the_results": {"notes": ["By Löwdin's projections, N1's p orbital along the axis of Vzz holds 1.53 electrons, and the two across it 1.18 each on average; N2's p orbital along the axis of Vzz holds 1.53 electrons, and the two across it 1.18 each on average. These counts move charge from anions to cations, so they compare only between sites with like neighbours, and to about 0.03 electron. In our tests such counts followed large changes of a gradient, but not always those of about 10%.", "Where the asymmetry is near 1, Vzz's sign and axis say little.", "The remaining notes are on the crystal's structure and ground state.", "Its volume ends 9% smaller and its cell's b ends 7% shorter than in the measured structure from which it began. The calculation leaves out thermal and zero-point expansion."]}, "run_times": {"this_property": ["r²SCAN+rVV10 single point with electric field gradients (78 atoms, 60 k-points): 55 s on 16 vCPUs (Intel Xeon).", "r²SCAN+rVV10 single point (78 atoms, 60 k-points): 61 s on 16 vCPUs (Intel Xeon).", "Together these used 31 vCPU-minutes."]}}